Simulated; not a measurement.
{"material": "Pt(111) on Al-ended LiAlO₂(101) (γ-LiAlO₂ structure)", "family": "metal films on oxides and halides", "design": {"metal": "Pt(111)", "substrate": "LiAlO2(101):Al"}, "interface": "Pt(111) on Al-ended LiAlO₂(101) (γ-LiAlO₂ structure)", "metal_structure": "fcc", "model": "A clean film on a clean face, at 0 K. It is strained to a common cell with at least six of its atoms to a layer, and never to a smaller one or a multiple of that, even where the two lattices match, so it usually meets the face at many different sites. The work of adhesion is the work to part them, or twice the metal's surface energy if that is less. The contact angle follows from it by the Young–Dupré equation.", "method": "r²SCAN+rVV10 with PAW at 450 eV, in the DFT code. The learned potential PET-MAD searched for the face's reconstruction and the film's placing, and DFT relaxed the lowest that it found, with the ceramic's lower half held and the film's outer layers rigid. There is no dipole correction. Each material's crystal and surface energy, and an insulator's band edges, were calculated once beforehand, and aren't among this design's timed runs.", "check_against_measurements": {"summary": "The work of adhesion was compared with published wetting, mostly read at second hand (Harding 1970, Ogino 1973, Li 1992, Gladkikh 2015, and others). Nearly all is of liquid drops, whose works were divided by 0.78, the median ratio of the liquids' measured tensions to the calculated surface energies. On 46 pairs, changes were 0.73 J/m² off, against 0.84 for predicting none, but changes of substrate alone were no better than predicting none, and Fe, Co and Ni on silica came out about 1 J/m² too low. So the least change is supported only for a change of metal. A single contact angle, fitted to all pairs, does better, at 0.60. Pairs that reacted in the laboratory were left out, though some are allowed here, such as Ti on MgO. The angle was not scored, and the height and the barrier are unchecked. Three pairs that were found later, on Y₂O₃ and BaTiO₃, were missed by 0.4 to 0.6 J/m², and leave those figures nearly as they are. Only 16 of the listed crystals were compared, so the rest are unchecked, as are films of Sb, Bi and compounds.", "properties": {"work of adhesion": {"bar": "missed, with an error in a change of 0.73 J/m² where at most 0.45 was allowed, and 73% of signs right where 80% were needed", "least_change_taken_as_resolved": "0.8 J/m²"}}, "failed": {"a work of adhesion's change between two substrates": "an error in a change of 0.68 J/m², against a bar of 0.45 and 0.60 for predicting no change"}}, "warnings": ["This face's ending names its highest atoms, or an ionic crystal's highest cation, which needn't make up its whole outer plane."], "work_of_adhesion_J_per_m2": 1.69, "work_to_part_J_per_m2": 1.69, "work_to_part_before_sides_relax_J_per_m2": 2.64, "work_to_part_by_PET_MAD_J_per_m2": 1.3, "given_back_as_sides_relax_J_per_m2": {"film": 0.13, "ceramic": 0.82}, "contact_angle_degrees": 101, "metal_surface_energy_J_per_m2": 2.1, "ceramic_surface_energy_mean_of_both_faces_J_per_m2": 1.73, "first_layer_above_highest_ceramic_atom_angstrom": 1.9, "first_layer_to_nearest_ceramic_atom": {"Pt–O": {"least_angstrom": 2.03, "mean_angstrom": 2.73, "film_atoms": 6, "film_atoms_near_the_least": 3, "near_means_within_angstrom": 0.35}, "Pt–Al": {"least_angstrom": 2.43, "mean_angstrom": 2.79, "film_atoms": 6, "film_atoms_near_the_least": 2, "near_means_within_angstrom": 0.35}, "Pt–Li": {"least_angstrom": 4.1, "mean_angstrom": 4.58, "film_atoms": 6, "film_atoms_near_the_least": 2, "near_means_within_angstrom": 0.35}}, "in_the_top_angstrom_of_a_cell_of_the_bare_face": "3 O and 1 Al", "area_angstrom2": 41.6, "film_principal_strains": [0.0696, -0.0297], "angle_as_laid_between_film_shortest_in_plane_bond_and_face_shortest_repeat_degrees": 27.6, "k_mesh": [5, 3, 1], "electron_barrier_with_HSE06_edges_eV": 3.68, "ceramic_HSE06_gap_on_its_mesh_eV": 6.59, "barrier_range_over_the_middle_atoms_eV": 0.5, "barrier_definition": "The bulk's HSE06 conduction edge, lined up on the electrostatic potential at the slab's middle atoms, less the slab's r²SCAN+rVV10 Fermi level. The range is the span of those atoms' line-ups. That span is between single sites of a thin, relaxed slab, and isn't the mean's error. In 173 test designs the innermost atoms alone moved the mean by at most about 0.25 eV.", "bulk_HSE06_and_r2SCAN_edges_seconds_on_16_CPUs": 29, "crystals": ["LiAlO₂ is indexed in P41212, with a = 5.143 Å, c = 6.233 Å, as DFT relaxed it. It started from the Crystallography Open Database's entry 4002659, which PET-MAD relaxed first."], "structure_relaxed_by_PET_MAD": {"cell_angstrom": [[0.0, -5.143, 0.0], [8.081, 0.0, 0.0], [0.0, 0.0, 31.166]], "elements": ["O", "Al", "O", "O", "Al", "Al", "O", "O", "Al", "O", "Li", "O", "Li", "Li", "O", "Li", "O", "Al", "O", "O", "Al", "Al", "O", "O", "Al", "O", "Li", "O", "Li", "Li", "O", "Li", "O", "Al", "O", "O", "Al", "Al", "O", "O", "Al", "O", "Li", "O", "Li", "Li", "O", "Li", "Pt", "Pt", "Pt", "Pt", "Pt", "Pt", "Pt", "Pt", "Pt", "Pt", "Pt", "Pt", "Pt", "Pt", "Pt", "Pt", "Pt", "Pt", "Pt", "Pt", "Pt", "Pt", "Pt", "Pt"], "positions_angstrom": [[2.985, -1.426, 17.006], [1.362, -0.814, 16.856], [1.487, -4.213, 16.735], [5.736, -0.882, 16.5], [5.976, -4.25, 16.498], [4.306, -1.751, 15.928], [4.604, -3.447, 15.822], [0.673, -1.643, 15.494], [0.707, -3.401, 15.388], [7.194, -4.092, 15.207], [7.117, -0.919, 14.943], [3.729, -1.106, 14.401], [3.509, -4.236, 14.493], [1.939, -1.622, 13.901], [1.718, -3.647, 13.958], [6.321, -3.517, 13.524], [6.348, -1.484, 13.268], [4.722, -0.893, 12.969], [4.71, -4.286, 12.778], [0.97, -0.86, 12.42], [1.163, -4.246, 12.402], [7.558, -1.679, 11.996], [7.754, -3.432, 11.962], [4.007, -1.712, 11.591], [4.003, -3.472, 11.402], [2.381, -4.076, 11.124], [2.348, -0.959, 10.96], [6.989, -1.081, 10.438], [6.842, -4.16, 10.406], [5.18, -1.602, 9.969], [5.033, -3.651, 9.987], [1.597, -3.51, 9.478], [1.565, -1.52, 9.306], [8.032, -0.891, 9.026], [8.052, -4.273, 8.824], [4.24, -0.852, 8.418], [4.511, -4.228, 8.41], [2.741, -1.69, 7.976], [3.009, -3.438, 7.983], [7.33, -1.665, 7.586], [7.399, -3.447, 7.369], [5.776, -4.098, 7.212], [5.678, -0.898, 7.146], [2.056, -1.148, 6.477], [2.047, -4.483, 6.793], [1.503, -2.562, 5.5], [0.414, -3.87, 6.081], [0.271, -0.589, 6.254], [6.898, -8.802, 18.764], [5.778, -6.197, 18.774], [9.576, -9.023, 18.89], [8.377, -6.5, 18.966], [12.346, -9.069, 18.996], [11.141, -6.573, 19.043], [6.95, -5.579, 21.153], [5.627, -8.126, 21.166], [9.662, -5.666, 21.211], [8.311, -8.253, 21.185], [12.373, -5.646, 21.201], [10.983, -8.25, 21.193], [6.961, -7.343, 23.399], [5.615, -4.772, 23.399], [9.655, -7.343, 23.399], [8.308, -4.772, 23.399], [12.348, -7.343, 23.399], [11.002, -4.772, 23.399], [6.961, -9.057, 25.666], [5.614, -6.486, 25.666], [9.655, -9.057, 25.666], [8.308, -6.486, 25.666], [12.348, -9.057, 25.666], [11.002, -6.486, 25.666]]}, "structure_relaxed_by_DFT": {"cell_angstrom": [[0.0, -5.143, 0.0], [8.081, 0.0, 0.0], [0.0, 0.0, 31.166]], "elements": ["O", "Al", "O", "O", "Al", "Al", "O", "O", "Al", "O", "Li", "O", "Li", "Li", "O", "Li", "O", "Al", "O", "O", "Al", "Al", "O", "O", "Al", "O", "Li", "O", "Li", "Li", "O", "Li", "O", "Al", "O", "O", "Al", "Al", "O", "O", "Al", "O", "Li", "O", "Li", "Li", "O", "Li", "Pt", "Pt", "Pt", "Pt", "Pt", "Pt", "Pt", "Pt", "Pt", "Pt", "Pt", "Pt", "Pt", "Pt", "Pt", "Pt", "Pt", "Pt", "Pt", "Pt", "Pt", "Pt", "Pt", "Pt"], "positions_angstrom": [[2.973, -1.465, 16.993], [1.354, -0.856, 16.834], [1.49, -4.256, 16.724], [5.73, -0.907, 16.519], [5.986, -4.28, 16.489], [4.307, -1.771, 15.919], [4.604, -3.468, 15.844], [0.667, -1.683, 15.481], [0.713, -3.436, 15.372], [7.2, -4.132, 15.202], [7.121, -0.946, 14.918], [3.734, -1.112, 14.405], [3.532, -4.239, 14.468], [1.947, -1.645, 13.877], [1.734, -3.67, 13.957], [6.341, -3.532, 13.49], [6.346, -1.493, 13.268], [4.725, -0.896, 12.965], [4.704, -4.286, 12.792], [0.968, -0.867, 12.427], [1.165, -4.255, 12.394], [7.557, -1.682, 11.988], [7.75, -3.437, 11.986], [4.001, -1.715, 11.602], [4.003, -3.472, 11.402], [2.381, -4.076, 11.124], [2.348, -0.959, 10.96], [6.989, -1.081, 10.438], [6.842, -4.16, 10.406], [5.18, -1.602, 9.969], [5.033, -3.651, 9.987], [1.597, -3.51, 9.478], [1.565, -1.52, 9.306], [8.032, -0.891, 9.026], [8.052, -4.273, 8.824], [4.24, -0.852, 8.418], [4.511, -4.228, 8.41], [2.741, -1.69, 7.976], [3.009, -3.438, 7.983], [7.33, -1.665, 7.586], [7.399, -3.447, 7.369], [5.776, -4.098, 7.212], [5.678, -0.898, 7.146], [2.056, -1.148, 6.477], [2.047, -4.483, 6.793], [1.503, -2.562, 5.5], [0.414, -3.87, 6.081], [0.271, -0.589, 6.254], [6.874, -8.853, 18.755], [5.765, -6.272, 18.786], [9.537, -9.102, 18.862], [8.384, -6.541, 18.959], [12.313, -9.13, 18.989], [11.136, -6.643, 19.017], [6.965, -5.575, 21.123], [5.618, -8.125, 21.116], [9.668, -5.635, 21.155], [8.296, -8.243, 21.131], [12.374, -5.644, 21.154], [10.982, -8.232, 21.158], [6.961, -7.288, 23.319], [5.614, -4.717, 23.319], [9.655, -7.288, 23.319], [8.308, -4.717, 23.319], [12.348, -7.288, 23.319], [11.002, -4.717, 23.319], [6.961, -9.003, 25.585], [5.614, -6.431, 25.585], [9.655, -9.003, 25.585], [8.308, -6.431, 25.585], [12.348, -9.003, 25.585], [11.002, -6.431, 25.585]]}, "run_times": ["search of a film's placings with PET-MAD (72 atoms): 58 s on 16 vCPUs (AMD EPYC).", "r²SCAN+rVV10 relaxation of a slab, 5 runs (24 to 72 atoms): 28 to 239 s each on 16 vCPUs (AMD EPYC, Intel Xeon).", "r²SCAN+rVV10 levels of a slab (72 atoms): 31 s on 16 vCPUs (AMD EPYC)."]}